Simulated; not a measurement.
{"formula": "CsKCoCl4", "space_group": "P2_1/m", "property": "electric field gradients and quadrupole couplings", "method": {"name": "r²SCAN+U+rVV10 (U = 2.3 eV on Co)", "program": "dft", "known_error": "In our tests on 74 crystals, none a known magnet or with a U, 83 quadrupole couplings lay typically 10% from the measured ones, but small ones can be far off, and in four salts with nearly degenerate d orbitals Fe's Mössbauer splittings were mostly 1.6 to 3 times too large."}, "notes": ["The gradients are for atoms at rest. Vzz is the tensor's principal value of largest size. A coupling is the size of eQVzz/h, for the isotope's tabulated quadrupole moment Q (Stone, IAEA, INDC(NDS)-0833, 2021). A site's number counts its element's sites in the structure's order.", "The gradients are those of the magnetic state, whose order, uneven filling of the orbitals or slight distortion can give a site a gradient or an asymmetry that the structure's symmetry forbids. Where it makes a site's atoms differ, the largest is given. An NQR line leaves out the hyperfine field of that order, which would split it.", "The remaining notes are on the crystal's structure and ground state.", "In our tests on five chlorides and bromides, the gap in r²SCAN with a U was up to 1.5 eV too narrow.", "r²SCAN+U+rVV10 can choose the wrong magnetic order, or give one to a crystal that really has none."], "caution": "Some of these results are doubtful; see the notes after them.", "values": {"sites": {"Cs": {"Vzz_1e21_V_per_m2": 3.24, "asymmetry": 0.5, "isotope": "133Cs", "quadrupole_coupling_size_MHz": 0.269, "highest_NQR_line_MHz": 0.056}, "K": {"Vzz_1e21_V_per_m2": -1.3, "asymmetry": 0.95, "isotope": "39K", "quadrupole_coupling_size_MHz": 1.9, "highest_NQR_line_MHz": 1.08}, "Co": {"Vzz_1e21_V_per_m2": 0.8, "asymmetry": 0.5, "isotope": "59Co", "quadrupole_coupling_size_MHz": 8.13, "highest_NQR_line_MHz": 1.7}, "Cl1": {"Vzz_1e21_V_per_m2": 7.63, "asymmetry": 0.11, "Vzz_axis": "towards a neighbouring Co", "isotope": "35Cl", "quadrupole_coupling_size_MHz": 15.1, "highest_NQR_line_MHz": 7.55}, "Cl2": {"Vzz_1e21_V_per_m2": 8.66, "asymmetry": 0.03, "Vzz_axis": "towards a neighbouring Co", "isotope": "35Cl", "quadrupole_coupling_size_MHz": 17.1, "highest_NQR_line_MHz": 8.55}, "Cl3": {"Vzz_1e21_V_per_m2": 7.85, "asymmetry": 0.16, "Vzz_axis": "towards a neighbouring Co", "isotope": "35Cl", "quadrupole_coupling_size_MHz": 15.5, "highest_NQR_line_MHz": 7.79}}}, "structure": {"cell": {"a": 6.354, "b": 7.101, "c": 9.912, "beta": 113.02}, "sites": [["Cs", "2e", 0.1555, 0.25, 0.4038], ["K", "2e", 0.3064, 0.25, 0.9732], ["Co", "2e", 0.6706, 0.25, 0.7873], ["Cl", "2e", 0.8616, 0.25, 0.0359], ["Cl", "2e", 0.8973, 0.25, 0.6607], ["Cl", "4f", 0.5541, 0.4911, 0.2649]], "relaxed_in": "r²SCAN+U+rVV10 (U = 2.3 eV on Co)", "starting_structure": "a calculated one from the Alexandria database"}, "ground_state": {"method": "r²SCAN+U+rVV10", "program": "dft", "energy_above_hull_meV_per_atom": 9, "magnetic_order": "antiferromagnetic"}, "notes_on_the_results": {"notes": ["By Löwdin's projections, Cl1's p orbital along the axis of Vzz holds 1.78 electrons, and the two across it 1.93 each on average; Cl2's p orbital along the axis of Vzz holds 1.77 electrons, and the two across it 1.90 each on average; Cl3's p orbital along the axis of Vzz holds 1.79 electrons, and the two across it 1.91 each on average. These counts move charge from anions to cations, so they compare only between sites with like neighbours, and to about 0.03 electron. In our tests an imbalance of under 0.2 electron followed the gradient poorly.", "Where the asymmetry is near 1, Vzz's sign and axis say little.", "The remaining notes are on the crystal's structure and ground state.", "The electrons with a U may settle in several states, and this is the lowest that a search found in this cell."]}, "run_times": {"this_property": ["r²SCAN+U+rVV10 single point with electric field gradients (28 atoms, 48 k-points, spin-polarised): 57 s on 16 vCPUs (AMD EPYC).", "r²SCAN+U+rVV10 single point (28 atoms, 48 k-points, spin-polarised): 2.6 min on 16 vCPUs (Intel Xeon).", "Together these used 57 vCPU-minutes."]}}